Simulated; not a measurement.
{"material": "amorphous Si₆₁Al₁₅Mg₁₃B₁₁ oxynitride with 45% N", "nominal_atomic_percent": {"Al": 6.2, "B": 4.54, "Mg": 5.37, "N": 26.41, "O": 32.28, "Si": 25.2}, "how_its_cells_were_made": "The learned potential PET-MAD-S 1.6 cooled 6 melts of about 101 atoms (starting temperature 4000 to 4300 K) at 110 to 120 K/ps, with its pressure corrected to DFT's, to 45% of their starting temperature, and then to 300 K in a few ps. VASP, in r²SCAN+rVV10 without spin, then relaxed each glass's atoms and volume at 0 K. Springs kept the hot anions from pairing. So fast a quench leaves more disorder than a real glass has, and the composition may really crystallise or unmix.", "cell": "Number 1 of 6. One cell's values scatter about the glass's.", "atoms_in_the_cell": {"Al": 6, "B": 5, "Mg": 5, "N": 27, "O": 33, "Si": 26}, "structure": {"method": "A learned potential's quench, last relaxed in r²SCAN+rVV10 by our DFT code.", "cubic_cell_side_angstrom": 10.553, "positions_angstrom": {"Al": [[9.14, 7.69, 8.26], [9.69, 0.14, 7.09], [3.49, 8.76, 0.01], [0.1, 9.79, 3.83], [9.91, 3.42, 9.76], [0.76, 9.26, 1.26]], "B": [[6.03, 5.35, 10.16], [7.4, 4.17, 9.44], [2.68, 8.03, 2.91], [0.91, 7.05, 9.46], [3.66, 9.94, 4.1]], "Mg": [[3.87, 5.97, 8.79], [5.2, 4.14, 6.2], [9.83, 5.4, 5.93], [1.27, 7.73, 6.35], [6.7, 4.36, 4.01]], "N": [[0.3, 7.3, 0.28], [3.5, 0.32, 5.22], [4.87, 9.77, 3.37], [4.79, 5.76, 0.07], [8.22, 4.09, 2.73], [0.72, 1.11, 6.48], [8.36, 3.31, 8.83], [9.44, 9.41, 0.96], [6.8, 8.39, 4.88], [9.32, 7.12, 4.9], [7.01, 10.18, 2.31], [5.11, 10.27, 8.17], [6.32, 4.92, 8.7], [0.45, 7.85, 8.32], [7.27, 4.82, 0.17], [2.06, 6.28, 9.62], [8.78, 6.67, 1.9], [5.03, 2.78, 4.41], [8.91, 10.02, 4.67], [0.82, 2.95, 8.85], [8.34, 1.36, 6.74], [4.88, 9.88, 0.39], [0.88, 0.13, 2.48], [7.39, 4.19, 6.29], [2.57, 8.0, 1.47], [2.43, 9.56, 7.46], [2.34, 5.24, 1.67]], "O": [[5.58, 1.69, 9.51], [8.8, 8.92, 6.98], [2.6, 6.95, 3.74], [1.19, 5.83, 6.26], [6.57, 6.91, 7.0], [3.28, 3.62, 10.29], [4.45, 8.13, 6.3], [9.98, 3.49, 6.64], [4.99, 1.51, 1.95], [8.86, 6.05, 7.61], [5.56, 5.86, 4.87], [0.17, 8.23, 2.95], [4.62, 4.01, 2.13], [0.35, 5.62, 3.44], [2.69, 2.26, 2.89], [2.66, 9.19, 3.64], [7.4, 0.01, 10.23], [8.34, 7.59, 9.79], [0.97, 9.43, 5.38], [8.41, 2.01, 4.07], [0.11, 2.7, 2.77], [10.43, 10.4, 8.63], [2.64, 4.57, 4.46], [3.04, 1.57, 8.76], [6.4, 0.51, 5.04], [8.73, 1.55, 1.43], [1.51, 1.89, 0.58], [1.86, 9.56, 10.16], [3.74, 5.23, 6.92], [9.82, 4.43, 0.57], [4.91, 2.1, 6.86], [2.11, 3.31, 6.53], [4.01, 8.02, 8.98]], "Si": [[0.79, 2.65, 7.16], [2.18, 2.53, 9.81], [6.48, 9.69, 3.86], [1.95, 0.01, 6.11], [8.49, 5.02, 1.36], [1.98, 5.49, 3.31], [7.3, 5.52, 7.43], [3.81, 4.68, 0.89], [8.09, 0.9, 5.14], [8.46, 8.48, 5.37], [1.8, 6.55, 0.73], [8.4, 3.03, 7.12], [1.15, 9.42, 8.69], [4.08, 8.99, 7.67], [5.74, 7.26, 5.65], [4.57, 1.36, 8.3], [9.83, 6.89, 3.29], [9.19, 7.77, 0.6], [8.24, 0.0, 1.12], [4.27, 2.63, 2.89], [2.43, 4.82, 6.07], [5.87, 0.05, 9.75], [1.3, 1.71, 2.21], [9.03, 2.62, 2.68], [4.88, 1.41, 5.34], [5.34, 10.49, 1.89]]}}, "density": {"method": "The volume that VASP's r²SCAN+rVV10 gave after the learned potential's quench.", "known_error": "It was 4% from the measured density (root mean square) in 45 oxide glasses and dense films.", "g_per_cm3": 2.79}, "thermal_conductivity": {"method": "Calculated by the harmonic theory of Allen and Feldman, in r²SCAN+rVV10 without spin, by our plane-wave PAW DFT code. That relaxed the cell's atoms again at its volume, to 0.003 eV/Å, and found its force constants by perturbation theory, at 500 eV and Γ. They were interpolated to 4×4×4 wavevectors, with the long-ranged forces of the Born charges. A mode's diffusivity sums its couplings to the others by the heat flux, and we gave that sum's delta function a Gaussian's standard deviation of 1.6 meV, which is four spacings of the lower half of the modes. The modes have Bose–Einstein statistics, and the structure is frozen at every temperature. Anharmonicity, the long free paths of sound waves, any electrons' heat and a film's interfaces are left out.", "known_error": "It usually reads low, and it failed its check on films. For about 55 bulk oxide glasses at room temperature, it gave a median 0.8 of the measured value, and 0.65 to 1.1 for eight in ten. About a quarter of those were measured as diffusivities, which we multiplied by our own heat capacities. For 19 oxide and nitride films the median was 0.8 too, but that range was 0.5 to 1.6, and it predicted the changes between one laboratory's films no better than assuming none. In–Zn and In–Ga–Zn oxides read 0.45 to 0.75, and no oxide of Hf or Zr could be checked. Other temperatures are nearly unchecked, and the cold values can be much lower still, as Si₃N₄'s was at 100 K.", "at_300_k_w_per_m_k": 1.11, "along_x_y_and_z_at_300_k_w_per_m_k": [1.06, 1.04, 1.24], "by_temperature_w_per_m_k": {"100 K": 0.459, "150 K": 0.701, "200 K": 0.88, "250 K": 1.01, "300 K": 1.11, "400 K": 1.24, "500 K": 1.32, "600 K": 1.37}}, "dielectric_response": {"method": "Perturbation theory in r²SCAN+rVV10 by our DFT code, on a shifted 2×2×2 mesh, with the ions' part from the harmonic modes at Γ. One soft mode can dominate that part in a cell.", "known_error": "These weren't themselves checked against measurements. In 356 oxide cells both constants were a median 2% above those of a method in VASP, whose static constant erred by about 25% against measured oxides. That one was 1.6 to 1.8 times too high for five of nine films with much La or Zr, and only 0.4 to 0.6 of the four highest measured constants, those of Nb₂O₅, SrTa₂O₆, LaLuO₃ and a bismuth borate.", "electronic_dielectric_constant": 3.12, "static_dielectric_constant": 8.02, "mean_born_charges_e": {"Al": 2.75, "B": 1.95, "Mg": 2.16, "N": -2.17, "O": -1.86, "Si": 3.19}}, "run_times": ["r²SCAN+rVV10 relaxation, perturbation theory with a field and Allen–Feldman sums in our DFT code (102 atoms): 333 s on 16 vCPUs (AMD EPYC)."]}